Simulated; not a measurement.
{"formula": "SrIn2P2", "space_group": "P6_3/mmc", "property": "refractive index and optical absorption", "method": {"name": "r²SCAN+rVV10 by independent particles, moved to HSE06's gap, without excitons, local fields, phonons or spin–orbit coupling", "program": "dft", "known_error": "In our tests on 54 crystals with direct gaps over 1.2 eV, it missed the refractive index measured below the gap by 3% on average, while Abbe numbers were about a quarter too high, and absorption near the edge was often only half the measured."}, "notes": ["The onsets share the error of HSE06's gap. In our tests on 150 semiconductors to which it gave 1 to 4 eV, HSE06 missed the measured gap by 0.3 eV on average, and was up to about 1 eV too narrow in ionic ones."], "caution": "Some of these results are doubtful; see the notes after them.", "values": {"refractive_index_at_long_wavelengths": 3.14, "electronic_permittivity": 9.89, "refractive_index_at_589_nm": 3.66, "refractive_index_at_589_nm_by_polarisation": {"across c": 3.62, "along c": 3.75}, "birefringence_at_long_wavelengths": 0.155, "birefringence_at_589_nm": 0.137, "abbe_number": null, "onset_of_direct_absorption_at_1_per_μm_eV": 1.31, "onset_above_band_gap_eV": 0.29, "onset_of_direct_absorption_at_10_per_μm_eV": 2.7, "direct_absorption_at_589_nm_per_μm": 3.0, "efficiency_of_an_ideal_solar_cell_0.5_μm_thick_by_direct_absorption_percent": 24.3}, "structure": {"cell": {"a": 4.106, "c": 17.854}, "sites": [["Sr", "2a", 0, 0, 0], ["In", "4f", "1/3", "2/3", 0.1722], ["P", "4f", "1/3", "2/3", 0.6087]], "relaxed_in": "r²SCAN+rVV10", "starting_structure": "a measured one from the Crystallography Open Database"}, "ground_state": {"method": "r²SCAN+rVV10", "program": "dft", "energy_above_hull_meV_per_atom": 0, "magnetic_order": "none"}, "notes_on_the_results": {"notes": ["Every transition is moved up by 0.23 eV, which makes the least direct gap 1.02 eV, as in HSE06. That is also its band gap.", "The transition across r²SCAN+rVV10's least direct gap, at Γ, is allowed: its Kane energy 2|p|²/m is 3.3 eV, as a mean over polarisations (0.00 across c and 9.8 along c).", "Some polarisation reaches 1 per μm at 1.05 eV, and at 2.10 eV all of them do, a spread of 1.05 eV. By axis, it is first reached at 2.10 eV across c and 1.05 eV along c.", "Up to 8 eV, the mean ε₂, smoothed, has a peak of 23 at 3.7 eV.", "Light of 589 nm lies above the direct gap, so the index there is the real part of a complex one, which we haven't tested and which can change fast with the wavelength. The mean index rises by 0.4857 from 656 to 486 nm, for an Abbe number of 5.5, which doesn't count, since the crystal absorbs at or near those wavelengths.", "Sunlight (AM1.5G) offers 47.0 mA/cm² above the band gap of 1.02 eV, of which a film 500 nm thick on a mirror, with no reflection at its front, absorbs 36.4. With only the radiative loss of a perfect absorber with that gap, a film's efficiency would be 24.3%.", "The remaining notes are on the crystal's structure and ground state.", "Learned potentials relaxed some other structures of this formula and put them higher, and DFT didn't calculate them, so one may still be lower.", "At its size, the gap in r²SCAN+rVV10 is typically 20 to 40% too narrow, by our tests, and can be under half the real one."]}, "run_times": {"this_property": ["HSE06 single point with band energies (10 atoms, 98 k-points, bands at 1 k-point): 37 s on 16 vCPUs (AMD EPYC).", "r²SCAN+rVV10 single point with independent-particle optics, 2 runs (10 atoms, 162 k-points): 14 s (1 k-point for the optics, 26 empty bands) and 2.7 min (58 empty bands) on 4 vCPUs (AMD EPYC).", "Together these used 21 vCPU-minutes."]}}